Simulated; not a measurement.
{"formula": "C7H8N2O", "space_group": "C2/c", "property": "Bader charges", "method": {"name": "r²SCAN+rVV10, with Bader's analysis of the density", "program": "our DFT code", "known_error": "In our tests on over 100 crystals, our DFT code's and VASP's mean charges of an element differed by 0.01 e in the median, and by about 0.3 e at most, in perchlorates, where our DFT code's match a calculation with all the electrons."}, "notes": ["Sites are numbered by element in the order of the structure's list, and are given only where an element's atoms differ by 0.05 e or more.", "A Bader charge is not an oxidation state: in a salt it's usually smaller, and in an alloy it also counts how the atoms share the space.", "Our own script averages the atoms' charges, and gives any maximum of the density on a bond between two like atoms of a non-metal or metalloid to those atoms.", "The remaining notes are on the crystal's structure and ground state.", "In a crystal of molecules, the gap in r²SCAN+rVV10 was typically 35 to 45% narrower than by G₀W₀ in our tests."], "values": {"mean_charges_e": {"C": 0.41, "H": 0.13, "O": -1.25, "N": -1.35}, "charges_of_unlike_sites_e": {"C1": -0.06, "C2": -0.04, "C3": 0.52, "C4": 1.51, "C5": -0.03, "C6": 0.41, "C7": 0.57, "H1": 0.08, "H2": 0.13, "H3": 0.05, "H4": 0.07, "H5": 0.04, "H6": 0.07, "H7": 0.12, "H8": 0.51}, "mean_basin_volumes_Å3": {"C": 9.5, "H": 5.8, "O": 17.7, "N": 14.2}}, "structure": {"cell": {"a": 15.092, "b": 7.227, "c": 11.837, "beta": 92.79}, "sites": [["C", "8f", 0.0894, 0.1564, 0.1413], ["C", "8f", 0.0883, 0.3315, 0.5766], ["C", "8f", 0.1166, 0.3429, 0.69], ["C", "8f", 0.1362, 0.104, 0.0366], ["C", "8f", 0.142, 0.4029, 0.4956], ["C", "8f", 0.2227, 0.4858, 0.5296], ["C", "8f", 0.2562, -0.0027, 0.854], ["H", "8f", 0.0325, 0.0642, 0.1472], ["H", "8f", 0.0259, 0.2636, 0.5532], ["H", "8f", 0.0636, 0.2968, 0.1305], ["H", "8f", 0.0784, 0.2836, 0.7565], ["H", "8f", 0.1313, 0.15, 0.2187], ["H", "8f", 0.1229, 0.3934, 0.4062], ["H", "8f", 0.1962, 0.066, 0.8238], ["H", "8f", 0.2518, 0.0588, 0.1339], ["O", "8f", 0.0967, 0.1065, 0.9432], ["N", "8f", 0.1925, 0.4256, 0.7235], ["N", "8f", 0.2228, 0.0522, 0.0528]], "relaxed_in": "r²SCAN+rVV10", "starting_structure": "a measured one from the Crystallography Open Database"}, "ground_state": {"method": "r²SCAN+rVV10", "program": "our DFT code", "energy_above_hull_meV_per_atom": 167, "magnetic_order": "none"}, "notes_on_the_results": {"notes": ["The remaining notes are on the crystal's structure and ground state.", "Its volume ends 8% smaller and its cell's b ends 7% shorter than in the measured structure from which it began. The calculation leaves out thermal and zero-point expansion."]}, "run_times": {"this_property": ["Our DFT code, r²SCAN+rVV10 single point with Bader charges (72 atoms, 60 k-points): 63 s on 16 vCPUs (Intel Xeon)."]}}